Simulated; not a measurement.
{"formula": "Ca6RhSb2", "space_group": "P-62m", "property": "relaxed structure and formation energy", "method": {"name": "r²SCAN+rVV10", "program": "dft"}, "notes": ["A learned potential took the relaxation's first steps, and DFT finished it. No distortion of lower symmetry was looked for, except any that an order of spins or orbitals brings, so the crystal may be unstable against one.", "The values with spin–orbit coupling rest on a further run, with no atom moved and the spins started along c. All the others leave it out.", "The hull is built from a list of measured and predicted phases of these elements, in the same method. Most of those were relaxed by a learned potential and then loosely by DFT, which in a few left the potential's cell as it was.", "In our tests the cohesive energies of 22 transition metals missed by 0.4 eV per atom on average, and a compound carries its elements' errors in proportion.", "The states at the Fermi level are averaged over about 0.1 eV.", "A label such as Ca1 counts that element's sites, in the structure's order.", "The formation energy is relative to fcc Ca, fcc Rh and rhombohedral Sb.", "Our list of phases has no other structure of this formula, so none was compared.", "r²SCAN+rVV10 can give a metal moments that are too large, or that the real one lacks, and can choose the wrong order."], "structure": {"cell": {"a": 8.207, "c": 4.481}, "sites": [["Ca", "3f", 0.406, 0, 0], ["Ca", "3g", 0.7589, 0, 0.5], ["Rh", "1a", 0, 0, 0], ["Sb", "2d", "1/3", "2/3", 0.5]], "relaxed_in": "r²SCAN+rVV10", "before_relaxation": {"source": "a calculated one from the Alexandria database", "space_group": "P-62m", "cell": {"a": 8.293, "c": 4.492}, "sites": [["Ca", "3f", 0.4038, 0, 0], ["Ca", "3g", 0.7584, 0, 0.5], ["Rh", "1a", 0, 0, 0], ["Sb", "2d", "1/3", "2/3", 0.5]]}}, "values": {"formation_energy_eV_per_atom": -0.791, "energy_above_hull_meV_per_atom": 38, "cohesive_energy_eV_per_atom": 3.54, "band_gap_eV": 0.0, "states_at_fermi_level_per_eV_per_atom": 0.3, "unenhanced_sommerfeld_coefficient_mJ_per_K2_per_mol_of_atoms": 0.71, "density_g_per_cm3": 3.73, "volume_Å3_per_atom": 29.05, "magnetic_order": "ferromagnetic", "kind_of_order_is_decided_in_this_method": true, "net_moment_μB_per_formula_unit": 1.7, "formation_energy_with_spin_orbit_eV_per_atom": -0.789, "band_gap_with_spin_orbit_eV": 0.0, "states_at_fermi_level_with_spin_orbit_per_eV_per_atom": 0.31, "dimensions_of_bonding": 3, "is_polar": false, "nearest_neighbours_Å": {"Ca–Rh": 2.99, "Ca–Sb": 3.18}, "neighbours": {"Ca1": "1 Rh at 3.33 Å, 4 Sb at 3.35 Å and 6 Ca (2 at 3.66 and 4 at 3.67 Å)", "Ca2": "2 Rh at 2.99 Å, 2 Sb at 3.18 Å and 8 Ca (2 at 3.43, 2 at 3.66 and 4 at 3.67 Å)", "Rh": "9 Ca (6 at 2.99 and 3 at 3.33 Å) [tricapped trigonal prism]", "Sb": "9 Ca (3 at 3.18 and 6 at 3.35 Å) [tricapped trigonal prism]"}, "lowest_mixture_of_other_formulas": [{"formula": "Ca5Sb3", "space_group": "Pnma", "share_of_atoms": 0.593, "formation_energy_eV_per_atom": -1.196, "structure_is_from": "the Materials Project"}, {"formula": "Ca5Rh2", "space_group": "C2/c", "share_of_atoms": 0.259, "formation_energy_eV_per_atom": -0.304, "structure_is_from": "Alexandria"}, {"formula": "Ca3Rh", "space_group": "Pnma", "share_of_atoms": 0.148, "formation_energy_eV_per_atom": -0.278, "structure_is_by_analogy": true}], "energy_above_that_mixture_meV_per_atom": 38}, "notes_on_the_results": {"on_the_method": {"known_error": "On compounds with a large volume per atom in our tests, it missed measured formation enthalpies by 0.06 eV per atom and volumes by 1.7% on average. Its competing phases and elements may have used any of our builds. Put on one zero, their energies agreed within 0.13 meV per atom in nine of ten, but about one magnetic run in fifty ended in another state."}}, "run_times": {"relaxation_and_ground_state": ["The learned potential PET-MAD, first guess at the structure, which DFT may not use (9 atoms): 20 s on 4 vCPUs (AMD EPYC).", "r²SCAN+rVV10 single point, 4 runs (9 atoms): from 12 s (225 k-points, light settings) to 27 s (250 k-points, spin-polarised, light settings) on 4 vCPUs (AMD EPYC), summing to 74 s.", "r²SCAN+rVV10 single point, 9 runs (spin-polarised): from 11 s (9 atoms, 324 k-points, light settings) to 50 s (18 atoms, 216 k-points) on 16 vCPUs (AMD EPYC), summing to 3.2 min.", "r²SCAN+rVV10 relaxation (9 atoms, 225 k-points, spin-polarised, 4 steps): 17 s on 16 vCPUs (AMD EPYC).", "r²SCAN+rVV10 single point with band energies (9 atoms, 432 k-points, bands at 98 k-points, spin-polarised): 33 s on 16 vCPUs (AMD EPYC).", "r²SCAN+rVV10 single point with density of states (9 atoms, 112 k-points, 896-point k-mesh for the density of states, spin-polarised): 25 s on 16 vCPUs (AMD EPYC).", "r²SCAN+rVV10+SOC single point with density of states (9 atoms, 112 k-points, 896-point k-mesh for the density of states): 45 s on 16 vCPUs (AMD EPYC).", "Together these used 90 vCPU-minutes."]}}